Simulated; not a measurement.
{"formula": "La3FeInS7", "space_group": "P6_3", "property": "electric field gradients and quadrupole couplings", "method": {"name": "r²SCAN", "program": "dft", "known_error": "In our tests on 74 crystals, none a known magnet or with a U, 83 quadrupole couplings lay typically 10% from the measured ones, but small ones can be far off, and in four salts with nearly degenerate d orbitals Fe's Mössbauer splittings were mostly 1.6 to 3 times too large."}, "notes": ["The gradients are for atoms at rest. Vzz is the tensor's principal value of largest size. A coupling is the size of eQVzz/h, for the isotope's tabulated quadrupole moment Q (Stone, IAEA, INDC(NDS)-0833, 2021). A site's number counts its element's sites in the structure's order.", "Spin–orbit coupling is left out, which can move the gradients at and beside In. In our tests it moved some heavy elements' by next to nothing, and Bi's in Bi₂Se₃ by over half.", "The remaining notes are on the crystal's structure and ground state.", "r²SCAN can choose the wrong magnetic order, or give one to a crystal that really has none."], "caution": "Some of these results are doubtful; see the notes after them.", "values": {"sites": {"La": {"Vzz_1e21_V_per_m2": -10.7, "asymmetry": 0.84, "isotope": "139La", "quadrupole_coupling_size_MHz": 53.3, "highest_NQR_line_MHz": 10.6}, "Fe": {"Vzz_1e21_V_per_m2": 15.6, "asymmetry": 0.1}, "In": {"Vzz_1e21_V_per_m2": -2.68, "asymmetry": 0.15, "Vzz_axis": "along c (towards a neighbouring S)", "isotope": "115In", "quadrupole_coupling_size_MHz": 50.1, "highest_NQR_line_MHz": 8.33}, "S1": {"Vzz_1e21_V_per_m2": 8.41, "asymmetry": 0.01, "isotope": "33S", "quadrupole_coupling_size_MHz": 14.1, "highest_NQR_line_MHz": 7.06}, "S2": {"Vzz_1e21_V_per_m2": 7.31, "asymmetry": 0.17, "isotope": "33S", "quadrupole_coupling_size_MHz": 12.3, "highest_NQR_line_MHz": 6.16}, "S3": {"Vzz_1e21_V_per_m2": -4.72, "asymmetry": 0.26, "isotope": "33S", "quadrupole_coupling_size_MHz": 7.92, "highest_NQR_line_MHz": 4.0}}}, "structure": {"cell": {"a": 10.179, "c": 6.337}, "sites": [["La", "6c", 0.1497, 0.3737, 0], ["Fe", "2a", 0, 0, 0.3109], ["In", "2b", "1/3", "2/3", 0.4275], ["S", "2b", "1/3", "2/3", 0.8067], ["S", "6c", 0.0829, 0.5683, 0.2613], ["S", "6c", 0.0939, 0.2268, 0.5722]], "relaxed_in": "r²SCAN", "starting_structure": "a measured one from the Crystallography Open Database"}, "ground_state": {"method": "r²SCAN", "program": "dft", "energy_above_hull_meV_per_atom": 13, "magnetic_order": "antiferromagnetic", "kind_of_order_is_decided_in_this_method": false}, "notes_on_the_results": {"notes": ["Among the atoms of In, Vzz lies along 2 different directions.", "By Löwdin's projections, In's p orbital along the axis of Vzz holds 0.55 electrons, and the two across it 0.53 each on average. These counts move charge from anions to cations, so they compare only between sites with like neighbours, and to about 0.03 electron. In our tests an imbalance of under 0.2 electron followed the gradient poorly.", "The gradients are those of the magnetic state, whose order, uneven filling of the orbitals or slight distortion can give a site a gradient or an asymmetry that the structure's symmetry forbids. Where it makes a site's atoms differ, the largest is given. Vzz runs from −10.7 to +10.5 at La and from −4.72 to −3.46 at S3. An NQR line leaves out the hyperfine field of that order, which would split it.", "Where the asymmetry is near 1, Vzz's sign and axis say little.", "The remaining notes are on the crystal's structure and ground state.", "The magnetic order is undecided, since the states that were compared may fill their orbitals differently.", "A distortion to a lower symmetry strains the crystal by up to 0.6% and shifts atoms by up to 0.04 Å, which is averaged out in the structure that is given.", "Without a U, the gap in r²SCAN of a compound with moments on an open d shell can be several times too narrow."]}, "run_times": {"this_property": ["r²SCAN single point with electric field gradients (48 atoms, 40 k-points, spin-polarised): 7.8 min on 16 vCPUs (AMD EPYC).", "r²SCAN single point (48 atoms, 40 k-points, spin-polarised): 9.8 min on 16 vCPUs (AMD EPYC).", "Together these used 4.7 vCPU-hours."]}}